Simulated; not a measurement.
{"formula": "Y2RuAl4Ge2", "space_group": "I4/mmm", "property": "phonon-limited electrical resistivity", "method": {"name": "Harmonic phonons and their coupling to the electrons by linear response in r²SCAN, without spin–orbit coupling, and then the Boltzmann equation, whose result our own script scales to the converged plasma energy", "program": "dft", "known_error": "In our tests it gave 0.35 to 1.6 times the measured resistivities of 37 compounds, and typically 0.85 times."}, "notes": ["The mesh of phonons stands for a supercell 13 Å wide. The electrons' smearing of 0.4 eV, with which the phonons were calculated, can hide a weak charge-density wave. For the sums over the Fermi surface, the phonons and their coupling were interpolated onto a much denser mesh.", "The resistivity that is given without an axis is the inverse of the conductivity's mean over directions, the mean free path is a mean too, and the plasma energy a root mean square.", "In our tests on 20 superconductors, λ in r²SCAN was typically 1.5 times the value inferred from experiment."], "caution": "Some of these results are doubtful; see the notes after them.", "values": {"resistivity_300K_microohm_cm": 36, "resistivity_by_axis_300K_microohm_cm": {"a": 31, "c": 57}, "resistivity_rise_300K_percent_per_K": 0.38, "resistivity_77K_microohm_cm": 4.6, "resistivity_of_8nm_wire_along_best_of_three_axes_300K_microohm_cm": 49, "current_weighted_mean_free_path_300K_nm": 6.6, "drude_lifetime_300K_fs": 12, "electronic_thermal_conductivity_by_wiedemann_franz_300K_W_per_m_K": 20, "plasma_energy_eV": 3.4, "plasma_energy_by_axis_eV": {"a": 3.7, "c": 2.8}, "root_mean_square_fermi_speed_1e6_m_per_s": 0.48, "states_of_both_spins_at_fermi_level_per_eV_per_atom": 0.36, "electron_phonon_coupling_lambda": 0.4, "transport_electron_phonon_coupling": 0.39, "phonon_energy_below_which_half_of_the_transport_coupling_lies_meV": 21, "phonon_energy_below_which_half_of_the_resistivity_at_77K_lies_meV": 17}, "structure": {"cell": {"a": 4.183, "c": 19.75}, "sites": [["Y", "4e", 0, 0, 0.184], ["Ru", "2a", 0, 0, 0], ["Al", "8g", 0, 0.5, 0.0675], ["Ge", "4e", 0, 0, 0.3355]], "relaxed_in": "r²SCAN", "starting_structure": "a guess, made by putting other elements into another crystal's structure, and relaxing or resizing it with learned potentials"}, "ground_state": {"method": "r²SCAN", "program": "dft", "energy_above_hull_meV_per_atom": 0, "magnetic_order": "none"}, "notes_on_the_results": {"notes": ["In μΩ cm, the resistivity is 1207 times the transport coupling, λ_tr, over the square of the plasma energy in eV, times 0.93 for how fully 300 K excites the phonons, and times 0.96 for the rest: the current favours the states that scatter least, and the bands change within kT of the Fermi level. The rise with temperature and the value at 77 K are by Ziman's formula, which at 77 K lay 10 to 80% above the full Boltzmann equation in our tests.", "The wire is a square one along a, the best of three directions at right angles, whose walls scatter every electron diffusely. Wires in other directions may differ: in our two tests on cubic metals, they gave up to 7% more in NiAl, and about twice as much in ReO₃.", "The mean free path isn't scaled to the converged plasma energy, and its convergence with the mesh for the Fermi surface wasn't checked. With an eighth of the points on the mesh for the Fermi surface, the resistivity comes out within 1%, and the wire's differs by under 1%. The full mesh's density of states is within 3% of the converged one. The phonons' own mesh wasn't refined. The phonons were calculated directly at none of the wavevectors that would double the primitive cell, so an instability there could be missed."]}, "run_times": {"this_property": ["r²SCAN single point, 2 runs (9 atoms): 7 s (64 k-points) and 16 s (576 k-points) on 4 vCPUs (Intel Xeon).", "r²SCAN relaxation (9 atoms, 243 k-points, 2 steps): 10 s on 4 vCPUs (Intel Xeon).", "r²SCAN DFPT electron–phonon coupling with its ground state, Boltzmann resistivity and Eliashberg equations (9 atoms, 243 k-points, 9-point q-mesh, 4,608-point fine k- and q-mesh): 17 min on 60 vCPUs (Intel Xeon).", "Together these used 17 vCPU-hours."]}}